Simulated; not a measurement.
{"formula": "Al8SbAs7", "space_group": "F-43m", "property": "a dopant's or impurity's charge states, levels and formation energy", "of": {"defect": "interstitial Si"}, "series": ["Guests between the atoms in Al8SbAs7 (F-43m)", "Si between the atoms in different crystals"], "results": {"r²SCAN": {"method": {"name": "r²SCAN supercell at one k-point, searched from several starting structures in PBEsol, with more supplied afterwards, corrected for its size, and set against HSE06's band edges, with the energies of the states that are stable or nearly so from a larger supercell of 128 atoms at four k-points", "program": "VASP 6.6.1 for the supercells and the alignment of the band edges, and our DFT code for the host's permittivities, gap in HSE06 and competing phases, with our own scripts for the search, the relaxations and the size correction", "known_error": "As it's run here, against 10 measured levels of interstitials (all in Si or Ge), this method was 0.08 eV off on average, or 7% of the gap (18% at worst), where guessing mid-gap is 27% off. Any that it didn't find in the gap (2) count as at its edge. That passed our mark. The tests of the method as it's run here weren't blind: the calculation, and our rules for which values count, were refined after results on those cases had been seen, though nothing was fitted to them. Formation energies were checked only for 8 interstitial 3d metals in Si, and were 0.43 eV (16%) from measured ones on average, and mostly too low.", "formation_energies": "They are VASP's, all lowered by 0.02 eV, which is our DFT code's difference from it on single points at a charge of +2, each with its own elements. That is because VASP's PAW files here are lighter."}, "values": {"host_band_gap_in_HSE06_eV": 1.65, "stable_charges": [2, 1, 0, -2], "transition_levels": [{"charges": "+2/+1", "above_valence_band_eV": 1.1, "below_conduction_band_eV": 0.55}, {"charges": "+1/0", "above_valence_band_eV": 1.19}, {"charges": "0/-2", "above_valence_band_eV": 1.57, "below_conduction_band_eV": 0.08}], "formation_energy_with_fermi_level_at_valence_band_top_eV": {"+4": 2.0, "+3": 2.27, "+2": 1.85, "+1": 2.95, "0": 4.14, "-1": 5.84, "-2": 7.28}, "formation_energy_with_fermi_level_in_mid_gap_eV": 3.5, "growth_for_these_energies": {"favours_the_defect": "most", "chemical_potentials_from_elements_at_0_K_eV": {"Si": 0.0}, "in_equilibrium_with": ["elemental Si"]}, "unpaired_electrons": {"+2": 0, "+1": 1, "0": 0, "-2": 0}, "capture_of_a_carrier": {"check_of_the_relaxation_energy": {"method": "r²SCAN in VASP, on its own structures, corrected for each cell's size", "in_the_first_supercell_at_one_k_point_eV": 0.21, "in_128_atoms_with_four_k_points_eV": 0.39}, "doubt": "In r²SCAN a larger supercell with four k-points makes the relaxation energy 86% higher. Neither cell's value is known to be right. This capture's own is the first cell's, so it and the distance, Huang–Rhys factor, barrier and emission that go with it can't be trusted. The zero-phonon line doesn't depend on it.", "charge_before": 1, "captures": "hole", "zero_phonon_line_eV": 1.1, "relaxation_energy_eV": 0.21, "mean_phonon_energy_meV": 35, "huang_rhys_factor": null, "classical_barrier_to_nonradiative_capture_eV": null, "emission_peak_if_radiative_eV": null, "emission_width_at_300_K_eV": null}}, "bader_charges": {"method": "Bader's partition of r²SCAN's density in our DFT code, on VASP's structures and spins, in units of e. They are usually much smaller than formal charges.", "by_the_cell's_charge": {"+2": {"guest": 0.04, "nearest_neighbours": [{"element": "Al", "count": 4, "mean_charge": 2.05, "in_the_perfect_crystal": 2.08}, {"element": "Sb", "count": 1, "mean_charge": -1.62, "in_the_perfect_crystal": -1.97}, {"element": "As", "count": 5, "mean_charge": -1.91, "in_the_perfect_crystal": -2.09}]}, "+1": {"guest": -0.38, "nearest_neighbours": [{"element": "Al", "count": 4, "mean_charge": 2.05, "in_the_perfect_crystal": 2.08}, {"element": "Sb", "count": 1, "mean_charge": -1.6, "in_the_perfect_crystal": -1.97}, {"element": "As", "count": 4, "mean_charge": -1.93, "in_the_perfect_crystal": -2.09}]}, "0": {"guest": 0.0, "nearest_neighbours": [{"element": "Al", "count": 4, "mean_charge": 1.82, "in_the_perfect_crystal": 2.08}, {"element": "Sb", "count": 1, "mean_charge": -1.47, "in_the_perfect_crystal": -1.97}, {"element": "As", "count": 2, "mean_charge": -1.81, "in_the_perfect_crystal": -2.09}]}, "−2": {"guest": -2.27, "nearest_neighbours": [{"element": "Al", "count": 4, "mean_charge": 2.01, "in_the_perfect_crystal": 2.09}, {"element": "As", "count": 1, "mean_charge": -1.39, "in_the_perfect_crystal": -2.09}]}}}, "second_code": {"method": "Our DFT code repeated the stable states in r²SCAN as single points on VASP's structures and spins, with its own PAW files and its own energies of the elements. It then searched each for a lower electronic state, with the spin free and the atoms held. The structures, the band edges, any change in a larger supercell and any hydrogen-like estimate are taken from the first calculation, so those aren't checked.", "levels_above_valence_band": {"(+2/+1)": {"VASP_eV": 1.1, "dft_eV": 1.11, "difference_as_percent_of_the_gap": 0.8}, "(+1/0)": {"VASP_eV": 1.19, "dft_eV": 1.2, "difference_as_percent_of_the_gap": 0.5}, "(0/−2)": {"VASP_eV": 1.57, "dft_eV": 1.57, "difference_as_percent_of_the_gap": 0.3}}, "formation_energy_from_the_elements_in_mid_gap": {"VASP_eV": 3.52, "dft_eV": 3.5, "difference_as_percent": -0.5}, "search_by_charge": {"+2": "It found no state more than 0.05 eV lower.", "+1": "It found no state more than 0.05 eV lower.", "0": "It found no state more than 0.05 eV lower.", "−2": "It found no state more than 0.05 eV lower."}}, "g0w0": {"method": "Our DFT code ran G₀W₀ from r²SCAN, without spin–orbit coupling, on the host's own cell, with a k-mesh of 2×2×2, and on the defect's closed shells, with the supercell's 64 sites and one k-point. A closed shell's quasiparticle gives the level with the atoms held, and our own code corrects that for the cell's size, taking its charge as a point. VASP's energy of the relaxation that follows is added where an electron leaves, and subtracted where one arrives. A level that takes several electrons at once is the mean of its steps. These levels weren't converged in the cell's size or checked against measurements, and a d or f level can depend strongly on the functional from which G₀W₀ starts.", "host's_gap_eV": 1.96, "levels": {"(+2/+1)": {"r²SCAN's_level_as_percent_of_HSE06's_gap": 66, "G₀W₀'s_level_above_its_valence_band_eV": 1.24, "as_percent_of_its_gap": 63, "steps": [{"from_charge": 2, "to_charge": 1, "G₀W₀'s_level_with_the_atoms_held_eV": 1.43, "r²SCAN's_relaxation_energy_eV": 0.23, "change_in_a_larger_supercell_eV": 0.05}]}, "(+1/0)": {"r²SCAN's_level_as_percent_of_HSE06's_gap": 72, "G₀W₀'s_level_above_its_valence_band_eV": 1.25, "as_percent_of_its_gap": 64, "steps": [{"from_charge": 0, "to_charge": 1, "G₀W₀'s_level_with_the_atoms_held_eV": 0.66, "r²SCAN's_relaxation_energy_eV": 0.5, "change_in_a_larger_supercell_eV": 0.09}]}}}}, "HSE06": {"method": {"name": "HSE06 supercell at one k-point, with the atoms relaxed from where r²SCAN left them after a search in PBEsol, and from the structures that were supplied afterwards, and corrected for its size, with r²SCAN's changes of energy in a larger supercell of 128 atoms at four k-points", "program": "Our DFT code, after the semilocal runs in VASP 6.6.1, with our own scripts for the search, the relaxations and the size correction", "known_error": "As it's run here, against 9 measured levels of interstitials (all in Si or Ge), this method was 0.13 eV off on average, or 12% of the gap (28% at worst), where guessing mid-gap is 26% off. Any that it didn't find in the gap (2) count as at its edge. That missed our pass mark, since it lacked over a fifth of the levels. It gave no value for 1 more. The tests of the method as it's run here weren't blind: the calculation, and our rules for which values count, were refined after results on those cases had been seen, though nothing was fitted to them."}, "values": {"host_band_gap_eV": 1.66, "stable_charges": [2, 0, -2], "further_charges_may_be_stable": true, "transition_levels": [{"charges": "+2/0", "above_valence_band_eV": 1.11, "below_conduction_band_eV": 0.55}, {"charges": "0/-2", "above_valence_band_eV": 1.57, "below_conduction_band_eV": 0.09}]}}, "DD-RSH-CAM": {"method": {"name": "DD-RSH-CAM supercell at one k-point, with the atoms relaxed from where r²SCAN left them after a search in PBEsol, and from the structures that were supplied afterwards, and corrected for its size, with r²SCAN's changes of energy in a larger supercell of 128 atoms at four k-points", "program": "Our DFT code, after the semilocal runs in VASP 6.6.1, with our own scripts for the search, the relaxations and the size correction", "known_error": "As it's run here, against 9 measured levels of interstitials (all in Si or Ge), this method was 0.23 eV off on average, or 20% of the gap (54% at worst), and mostly too high, where guessing mid-gap is 26% off. Any that it didn't find in the gap (2) count as at its edge. That missed our pass mark, since it lacked over a fifth of the levels. It gave no value for 1 more. The tests of the method as it's run here weren't blind: the calculation, and our rules for which values count, were refined after results on those cases had been seen, though nothing was fitted to them."}, "values": {"host_band_gap_eV": 1.78, "stable_charges": [2, 0, -2], "further_charges_may_be_stable": true, "transition_levels": [{"charges": "+2/0", "above_valence_band_eV": 1.18, "below_conduction_band_eV": 0.61}, {"charges": "0/-2", "above_valence_band_eV": 1.68, "below_conduction_band_eV": 0.1}]}}}, "formation_energy_from_the_elements_in_mid_gap": {"about": "The guest comes from its element at 0 K, and any atom that it replaces returns to its own, so no compound limits their chemical potentials. The Fermi level is in the middle of HSE06's gap, and each method has its own lowest charge there. The elements have r²SCAN's structures and magnetic orders in each method, but for weak moments and moves worth under 0.05 eV, and any change that r²SCAN found in a larger supercell is added in each. Unless it's noted otherwise, the r²SCAN and rev-vdW-DF2 values are VASP's, shifted by our DFT code's difference from it on single points in r²SCAN. The HSE06 value comes from the same code and supercells as its levels, with no dispersion forces. The rev-vdW-DF2 value comes from single points in VASP on r²SCAN's structures and spins, at each charge within 0.5 eV of the lowest in r²SCAN. HSE06's and rev-vdW-DF2's formation energies haven't been checked against measurements.", "r²SCAN": {"program": "VASP, shifted towards our DFT code", "charge": 2, "energy_eV": 3.5}, "HSE06": {"program": "our DFT code", "charge": 2, "energy_eV": 3.49, "by_charge_with_fermi_level_at_valence_band_top_eV": {"+2": 1.82, "0": 4.04, "−2": 7.18}}, "rev-vdW-DF2": {"program": "VASP, shifted towards our DFT code", "charge": 2, "energy_eV": 3.06}, "agreement": {"on_the_sign": "they agree", "spread_eV": 0.44, "spread_as_percent_of_the_mean_size": 13}}, "explaining_quantities": {"about": "These are for the first supercell, and the charges that came out stable, except those whose energy is only an estimate. Each functional relaxes from the last one's structure, and stops once it's predicted to gain under 8 meV more (16 in r²SCAN, after its first step), so distances may be a few hundredths of an Å off its own minimum, or still the last one's. One k-point can split bonds that should be equal, by as much as 6% for a soft centre in a narrow gap, and so a splitting of that size doesn't show a real distortion. A guest's move off its site may be false too. Orbitals are Kohn–Sham ones at the supercell's one k-point, which misses the band edges, and count from that functional's own valence-band top with no correction for the cell's charge, so they aren't transition levels. The nearest atoms needn't all be bonded.", "host_band_edges_on_r²SCAN's_structure_with_the_mean_potentials_aligned": {"r²SCAN": {"valence_band_top_eV": 0.0, "conduction_band_bottom_eV": 1.37}, "HSE06": {"valence_band_top_eV": -0.25, "conduction_band_bottom_eV": 1.4}}, "host_static_permittivity_in_r²SCAN_principal_values": [10.5, 10.5, 10.5], "r²SCAN": {"moments_and_shares": "within VASP's atomic spheres", "by_charge": {"+2": {"nearest_atoms_Å": {"Al": [2.62, 2.68, 2.68, 2.7], "Sb": [2.78], "As": [2.8, 2.86, 2.87, 2.93, 3.07]}, "largest_move_of_a_host_atom_Å": 0.21, "the_cell's_moment_μB": 0, "highest_filled_orbital": {"eV": -0.28, "percent_on_the_guest": 1}, "lowest_empty_orbital": {"eV": 1.39, "percent_on_the_guest": 30}}, "+1": {"nearest_atoms_Å": {"Al": [2.47, 2.61, 2.69, 2.69], "Sb": [2.73], "As": [2.85, 2.87, 3.0, 3.01]}, "largest_move_of_a_host_atom_Å": 0.15, "the_cell's_moment_μB": 1, "moment_on_the_guest_μB": 0.14, "highest_filled_orbital": {"eV": 1.05, "percent_on_the_guest": 30}, "lowest_empty_orbital": {"eV": 1.61, "percent_on_the_guest": 26}}, "0": {"nearest_atoms_Å": {"As": [2.51, 2.58], "Sb": [2.55], "Al": [2.68, 2.81, 2.89, 2.95]}, "largest_move_of_a_host_atom_Å": 1.33, "the_cell's_moment_μB": 0, "highest_filled_orbital": {"eV": 0.48, "percent_on_the_guest": 2}, "lowest_empty_orbital": {"eV": 1.84, "percent_on_the_guest": 12}}, "-2": {"nearest_atoms_Å": {"Al": [2.38, 2.43, 2.43, 2.46], "As": [2.88]}, "largest_move_of_a_host_atom_Å": 2.76, "the_cell's_moment_μB": 0, "highest_filled_orbital": {"percent_on_the_guest": 4}, "lowest_empty_orbital": {"eV": 1.81, "percent_on_the_guest": 1}}}}, "HSE06": {"moments_and_shares": "Hirshfeld's and Voronoi's, in our DFT code", "by_charge": {"+2": {"nearest_atoms_Å": {"Al": [2.64, 2.69, 2.7, 2.72], "Sb": [2.75], "As": [2.78, 2.83, 2.86, 2.91, 3.06]}, "largest_move_of_a_host_atom_Å": 0.24, "the_cell's_moment_μB": 0, "highest_filled_orbital": {"eV": -0.3, "percent_on_the_guest": 1}, "lowest_empty_orbital": {"eV": 1.79, "percent_on_the_guest": 20}}, "0": {"nearest_atoms_Å": {"As": [2.51, 2.56], "Sb": [2.54], "Al": [2.67, 2.83, 2.9, 2.97]}, "largest_move_of_a_host_atom_Å": 1.34, "the_cell's_moment_μB": 0, "highest_filled_orbital": {"eV": 0.55, "percent_on_the_guest": 2}, "lowest_empty_orbital": {"eV": 2.18, "percent_on_the_guest": 6}}, "-2": {"nearest_atoms_Å": {"Al": [2.38, 2.43, 2.43, 2.46], "As": [2.9]}, "largest_move_of_a_host_atom_Å": 2.78, "the_cell's_moment_μB": 0, "highest_filled_orbital": {"eV": 0.47, "percent_on_the_guest": 4}, "lowest_empty_orbital": {"eV": 2.12, "percent_on_the_guest": 1}}}}, "DD-RSH-CAM": {"moments_and_shares": "Hirshfeld's and Voronoi's, in our DFT code", "by_charge": {"+2": {"nearest_atoms_Å": {"Al": [2.64, 2.69, 2.7, 2.72], "Sb": [2.75], "As": [2.78, 2.83, 2.86, 2.91, 3.06]}, "largest_move_of_a_host_atom_Å": 0.24, "the_cell's_moment_μB": 0, "highest_filled_orbital": {"eV": -0.3, "percent_on_the_guest": 1}, "lowest_empty_orbital": {"eV": 1.93, "percent_on_the_guest": 20}}, "0": {"nearest_atoms_Å": {"As": [2.51, 2.56], "Sb": [2.54], "Al": [2.68, 2.83, 2.9, 2.96]}, "largest_move_of_a_host_atom_Å": 1.34, "the_cell's_moment_μB": 0, "highest_filled_orbital": {"eV": 0.53, "percent_on_the_guest": 2}, "lowest_empty_orbital": {"eV": 2.3, "percent_on_the_guest": 6}}, "-2": {"nearest_atoms_Å": {"Al": [2.38, 2.43, 2.43, 2.46], "As": [2.89]}, "largest_move_of_a_host_atom_Å": 2.78, "the_cell's_moment_μB": 0, "highest_filled_orbital": {"percent_on_the_guest": 4}, "lowest_empty_orbital": {"eV": 2.24, "percent_on_the_guest": 1}}}}}, "structure": {"host": {"relaxed_in": "r²SCAN", "relaxed_by": "our DFT code", "cell": {"a": 11.485}, "sites": [["Al", "16e", 0.13, 0.13, 0.13], ["Al", "16e", 0.6246, 0.6246, 0.6246], ["Sb", "4a", 0, 0, 0], ["As", "4b", 0.5, 0.5, 0.5], ["As", "24g", 0.5005, 0.25, 0.25]], "starting_structure": "an ordered model of a disordered alloy, made by putting other elements into a structure from the Materials Project or the Crystallography Open Database and relaxing it with the learned potential PET-OMat"}, "defect_in_r²SCAN": {"supercell_vectors_Å": [[0.0, 11.485, 0.0], [-11.485, 0.0, 0.0], [0.0, 0.0, 11.485]], "the_16_nearest_atoms_from_the_guest_by_charge_Å": {"+2": [["Al", -1.61, -1.56, -1.36], ["Al", 1.61, 1.67, -1.34], ["Al", 1.5, -1.43, 1.7], ["Al", -1.46, 1.54, 1.67], ["Sb", 0.0, 0.05, -2.78], ["As", 0.01, -2.8, 0.13], ["As", -2.85, 0.06, 0.13], ["As", 2.87, 0.05, 0.14], ["As", 0.0, 2.92, 0.13], ["As", 0.01, 0.06, 3.07], ["Al", 1.47, -4.27, -1.32], ["Al", -1.52, -4.19, 1.55], ["Al", 4.34, -1.4, -1.32], ["Al", -4.24, -1.47, 1.54], ["Al", 1.55, -1.48, -4.24], ["Al", -4.32, 1.51, -1.32]], "+1": [["Al", 1.22, 1.51, -1.53], ["Al", 1.2, -1.64, 1.64], ["Al", -1.7, 1.38, 1.56], ["Al", -1.7, -1.55, -1.39], ["Sb", 2.73, -0.07, 0.07], ["As", -0.2, 2.84, 0.1], ["As", -0.21, -0.1, -2.86], ["As", -0.2, -2.99, 0.06], ["As", -0.2, -0.07, 3.0], ["As", -3.12, -0.07, 0.07], ["Al", 4.15, 1.47, 1.63], ["Al", 4.15, -1.63, -1.46], ["Al", -1.62, 4.18, -1.43], ["Al", 1.24, 4.27, 1.54], ["Al", -1.62, 1.43, -4.19], ["Al", 1.24, -1.54, -4.28]], "0": [["As", 0.49, 0.51, -2.41], ["Sb", -2.48, 0.39, 0.45], ["As", 0.54, -2.46, 0.54], ["Al", -0.28, -1.9, -1.86], ["Al", 1.92, 1.87, -0.85], ["Al", 1.93, -0.92, 1.94], ["Al", -1.01, 1.94, 1.98], ["As", 0.42, 3.31, 0.5], ["As", 0.42, 0.44, 3.35], ["As", 3.42, 0.41, 0.48], ["Al", 1.71, -1.35, -3.65], ["Al", 1.77, -3.77, -1.21], ["As", -2.54, -2.5, -2.48], ["Al", -1.05, 1.87, -3.86], ["Al", -1.03, -3.91, 1.91], ["Al", -3.93, 1.93, -1.09]], "-2": [["Al", 1.35, 1.41, 1.37], ["Al", 1.29, -1.41, -1.5], ["Al", -1.5, -1.41, 1.3], ["Al", -1.24, 1.72, -1.25], ["As", -2.03, -0.34, -2.02], ["As", 2.78, -0.01, 2.78], ["As", -0.1, -2.87, 2.8], ["As", 2.8, -2.87, -0.11], ["As", 2.8, 2.88, -0.07], ["As", -0.07, 2.89, 2.8], ["As", 2.8, -0.02, -2.96], ["As", -2.96, -0.01, 2.8], ["As", -0.04, -2.93, -3.0], ["As", -2.98, 2.96, -0.05], ["As", -3.0, -2.94, -0.02], ["As", -0.03, 2.97, -2.98]]}}}, "notes": {"on all the methods": ["Charges from +4 to −2 were calculated, in a supercell of 64 atoms whose images lie 11.5 Å apart. There, at one mean-value k-point, away from Γ, VASP relaxed 262 defect structures with PBEsol, and then, with r²SCAN, the best at each charge that the defect held. A relaxation stops, often at its first step in the second functional, once it is predicted to gain under 4 meV more in the first or 8 meV in the second (16 after its first step), and that gain is counted. One that runs out of steps may have up to 50 meV left. The size correction (after Kumagai and Oba) uses a static permittivity of 10.5. Of the structures in PBEsol, 160 began from random places, at charges of +4, +3, +2, +1, 0, −1 and −2, and 35 of these came to no usable end. An earlier best structure at each such charge was also relaxed further in PBEsol, towards a tolerance of 0.2 meV. Where PBEsol left other forms near the best there, the lowest few were relaxed in r²SCAN too. Last, 13 in PBEsol began from the best structure of a nearby charge. That stage, with its finds carried to nearby charges, lowered the first supercell's own state by 0.06 eV at −1. Since the first supercell's size can decide between close structures, nine more of them, at charges of +1, 0, −1 and −2, were relaxed in r²SCAN in a larger one too. No clearly lower state came of that. After all that, one more structure was supplied, since other runs of ours suggested a lower state or a further stable charge. At −2 there was one that we had reached by relaxations, at this charge or others, from a structure that our searches by DFT had found for another guest in this crystal. That one was relaxed in r²SCAN in the first supercell and, if it was sound there, in the larger one, which decides. That lowered r²SCAN's own state by 0.38 eV at −2. Each form that we had reached so was also tried in PBEsol at any nearby charge where it seemed promising, and only the best were supplied.", "That near the conduction-band bottom, and at so high a charge, (0/−2) may not lie in the gap at all, given the error of the correction for the cell's size.", "But for what was supplied, only its likeliest places and some random ones were calculated, so a lower one may have been missed.", "A guest that takes a host atom's site, and leaves that atom between the others, can count as this defect too, but the search often misses such forms. The values aren't compared with those of the two as separate defects, which may cost less.", "At a charge of −2 it has in effect taken one As's site in the first supercell, so the atom without a site is the host's.", "Only the nearest neighbours are listed, so longer bonds may be left out.", "Every value leaves out spin–orbit coupling, which in r²SCAN narrows the host's gap by 0.13 eV (9%).", "The host was relaxed with its symmetry kept. On a coarser k-mesh that both codes took, VASP's gap with the supercell's PAW files differs from our DFT code's in HSE06 by +0.020 eV (+1.2%), and in DD-RSH-CAM by +0.085 eV (+4.8%). The conduction-band bottom is set by our DFT code's gap, so depths below it from VASP's cells would change by as much against VASP's own.", "DD-RSH-CAM's share of exact exchange comes from the electronic permittivity in r²SCAN, and wasn't made self-consistent. Fitted to the screening in the random-phase approximation on r²SCAN's bands, its inverse range is 1.18 Å⁻¹.", "The search can still miss a lower structure. In 91 settled defects of a random sample, twelve further random starting structures at each charge that they held lowered the least energy at some Fermi level by over 0.1 eV in 11, in r²SCAN's first supercell. The median of those falls was 0.4 eV (17% of the gap), and the largest 1.9 eV. Counting unstable charges too, 27 of 424 states fell by over 0.1 eV. This record's search had one more round than was tested there, and how often that still misses a structure wasn't measured.", "At a charge of −1, the search's last stage replaced its earlier state, for a gain of under 0.5 eV. That earlier state could still be the lower in a larger supercell or a hybrid.", "To scale any error here, 0.1 eV is 6% of this crystal's gap in HSE06. The tests and other runs of ours that the methods' notes cite mostly used earlier builds of the programs."], "on r²SCAN": ["Aligned by the mean electrostatic potential, HSE06's valence-band top lies 0.25 eV below r²SCAN's, and its conduction-band bottom 0.03 eV above r²SCAN's, whose gap is 1.37 eV with the supercell's settings. Unless it is said below, a deep level stays put while those edges move, so its depth changes by that edge's shift.", "With r²SCAN, VASP also relaxed the states that are stable or nearly so in a larger supercell, of 128 atoms whose images lie 16.2 Å apart, and corrected them likewise. That changed their energies by +0.21 eV at +4, +0.16 eV at +3, −0.02 eV at +2, +0.03 eV at +1, +0.12 eV at 0, +0.26 eV at −1 and +0.36 eV at −2. In that cell they and the perfect crystal were last relaxed with four k-points in place of one, which by itself changed their energies by up to 0.17 eV. The results include those changes, while the structures and the relaxation that follows a capture are the first cell's. Any other charge takes the change of the nearest one that was repeated. Counting from the valence-band top, the first cell alone gave (+4/+2) at 0.04 eV; (+2/+1) at 1.05 eV; (+1/0) at 1.10 eV; (0/−2) at 1.45 eV. A still larger cell might move (0/−2) by up to as much again, either way.", "The level (0/−2) takes more than one electron at once (negative U), and there the charge −1 lies 0.13 eV higher.", "At a charge of +2, it has 4 Al at 2.62 to 2.70 Å, 1 Sb at 2.78 Å and 5 As at 2.80 to 3.07 Å. At a charge of +1, with one unpaired electron and 36% of the atoms' spin on one Si, it has 4 Al at 2.47 to 2.69 Å, 1 Sb at 2.73 Å and 4 As at 2.85 to 3.01 Å. At a charge of 0, it has 2 As at 2.51 to 2.58 Å, 1 Sb at 2.55 Å and 4 Al at 2.68 to 2.95 Å, and one Al atom has moved 1.3 Å away from it. At a charge of −2, it has 4 Al at 2.38 to 2.46 Å and 1 As at 2.88 Å, and one As atom has moved 2.8 Å away from it, and two As have formed a bond of 2.52 Å.", "At a charge of +4 it or the atoms near it can rearrange, but the best such structure that was found misses being stable by 0.15 eV where it comes nearest: it has 3 As at 2.38 to 2.46 Å and 1 Sb at 2.59 Å, and one Al atom has moved 3.0 Å away from it.", "At a charge of +1 the defect can capture a hole from the valence-band top, which frees 1.10 eV. The atoms then move, by 2.0 amu^½ Å in mass-weighted distance, and give 0.21 eV to phonons. Of that relaxation, 0.03 eV is the correction for the cell's size, mostly for the ions' polarisation beyond it. The motion and its forces are only those within the cell. By the forces that set off that motion, the phonons' mean energy is 35 meV. Any error in HSE06's gap passes into these energies. In our tests of an earlier version of this method in GaN, emission peaks were 0.15 to 0.9 eV too low, or 4 to 26% of its gap. In r²SCAN a larger supercell with four k-points makes the relaxation energy 86% higher. Neither cell's value is known to be right. This capture's own is the first cell's, so it and the distance, Huang–Rhys factor, barrier and emission that go with it can't be trusted. The zero-phonon line doesn't depend on it.", "The size correction reaches 2.7 eV in the first supercell, so the energy at a charge of +4 and +3 is less sure. The charge +1 is stable by only 0.05 eV, which is within this method's error, so it may not be stable at all.", "The chemical potentials rest on energies at 0 K in r²SCAN, by our DFT code, of the elements, the host and any competing phases, each relaxed within its symmetry and searched for lower magnetic states in small cells. Those phases were picked from lists of known and predicted crystals by earlier calculations and learned potentials' estimates, so one may have been missed. Unmeasured cells that seem to be only the host with a little of the guest weren't counted."], "on HSE06": ["Our DFT code then relaxed the perfect cell and eight of the defect's structures in HSE06, on the same lattice. The perfect cell's atoms moved by up to 0.01 Å, which gained 0.00 eV, and the defect's structures were given the same moves beforehand. The valence-band top and the gap of 1.66 eV are HSE06's by our DFT code for the crystal's own cell, whose atoms were relaxed likewise, but on a k-mesh and with its symmetry kept. That widened the gap by 0.01 eV.", "At each structure's end our DFT code searched for a lower electronic state, with the net spin free. The atoms were held in that search, so it can miss a state that is lower only once they have moved. For the states that count it found none more than 0.03 eV lower.", "Last, this hybrid relaxed the defect straight from each supplied structure. At −2 that gave the state that counts, whose gain on relaxing is from there.", "With r²SCAN, VASP also relaxed the states that are stable or nearly so in a larger supercell, of 128 atoms whose images lie 16.2 Å apart, and corrected them likewise. That changed their energies by +0.21 eV at +4, +0.16 eV at +3, −0.02 eV at +2, +0.03 eV at +1, +0.12 eV at 0, +0.26 eV at −1 and +0.36 eV at −2. In that cell they and the perfect crystal were last relaxed with four k-points in place of one, which by itself changed their energies by up to 0.17 eV. HSE06 wasn't run in that cell, and its energies at those charges are given the same changes. A still larger cell might move a level by up to as much again, either way. Any other charge takes the change of the nearest one that was repeated.", "As the Fermi level rises through the gap, the defect's charge goes from +2 to 0, then −2. (+2/0) lies 1.11 eV above the valence-band top and 0.55 eV below the conduction-band bottom. It takes more than one electron at once, but there the charge +1 lies 0.02 eV higher, so near that a negative U isn't shown. (0/−2) lies 1.57 eV above the valence-band top and 0.09 eV below the conduction-band bottom. It takes more than one electron at once (negative U), and there the charge −1 lies 0.18 eV higher.", "Counting from the valence-band top, the study from r²SCAN's energies, in HSE06's gap of 1.65 eV on r²SCAN's structure, has (+2/+1) at 1.10 eV; (+1/0) at 1.19 eV; (0/−2) at 1.57 eV.", "At a charge of +2, it has 4 Al at 2.64 to 2.72 Å, 1 Sb at 2.75 Å and 5 As at 2.78 to 3.06 Å. At a charge of 0, it has 2 As at 2.51 to 2.56 Å, 1 Sb at 2.54 Å and 4 Al at 2.67 to 2.97 Å, and one Al atom has moved 1.3 Å away from it. At a charge of −2, it has 4 Al at 2.38 to 2.46 Å and 1 As at 2.90 Å, and one As atom has moved 2.8 Å away from it, and two As have formed a bond of 2.51 Å.", "At a charge of +4 it can rearrange, but the best such structure that was found misses being stable by 0.21 eV where it comes nearest: it has 3 As at 2.37 to 2.45 Å and 1 Sb at 2.58 Å, and one Al atom has moved 3.0 Å away from it.", "The defect's own relaxation in HSE06 gained 0.02 eV at +4, 0.02 eV at +3, 0.03 eV at +2, 0.03 eV at +1, 0.01 eV at 0, 0.01 eV at −1 and 0.02 eV at −2.", "The following capture's numbers are only for information, and aren't settled, since one of its two states isn't counted as stable. At a charge of 0 the defect can capture a hole from the valence-band top, which frees 1.09 eV. The atoms then move, by 8.3 amu^½ Å in mass-weighted distance, and give 0.46 eV to phonons, so the emission peaks at 0.63 eV. Of that relaxation, 0.03 eV is the correction for the cell's size, mostly for the ions' polarisation beyond it. The motion and its forces are only those within the cell. Any error in HSE06's gap passes into these energies. So this capture's relaxation probably includes a step from one well to another, which one pair of parabolas doesn't describe, and no phonon energy, Huang–Rhys factor, barrier or width is given. This capture is at the level (+1/0), 1.09 eV above the valence-band top and 0.58 eV below the conduction-band bottom. That isn't among the levels above, since the state at a charge of +1 misses being stable by 0.02 eV where it comes nearest. In that state, with one unpaired electron, it has 4 Al at 2.46 to 2.72 Å, 1 Sb at 2.72 Å and 3 As at 2.82 to 3.00 Å."], "on DD-RSH-CAM": ["Our DFT code then relaxed the perfect cell and eight of the defect's structures in DD-RSH-CAM, on the same lattice. The perfect cell's atoms moved by up to 0.01 Å, which gained 0.00 eV, and the defect's structures were given the same moves beforehand. The valence-band top and the gap of 1.78 eV are DD-RSH-CAM's by our DFT code for the crystal's own cell, whose atoms were relaxed likewise, but on a k-mesh and with its symmetry kept. That hardly changed the gap. DD-RSH-CAM's share of exact exchange falls from 100% at short range to 12% at long range, which is the inverse of the crystal's electronic permittivity, and is half way between at 0.4 Å.", "At each structure's end our DFT code searched for a lower electronic state, with the net spin free. The atoms were held in that search, so it can miss a state that is lower only once they have moved. For the states that count it found none more than 0.03 eV lower.", "Last, this hybrid relaxed the defect straight from each supplied structure. At −2 that gave the state that counts, whose gain on relaxing is from there.", "With r²SCAN, VASP also relaxed the states that are stable or nearly so in a larger supercell, of 128 atoms whose images lie 16.2 Å apart, and corrected them likewise. That changed their energies by +0.21 eV at +4, +0.16 eV at +3, −0.02 eV at +2, +0.03 eV at +1, +0.12 eV at 0, +0.26 eV at −1 and +0.36 eV at −2. In that cell they and the perfect crystal were last relaxed with four k-points in place of one, which by itself changed their energies by up to 0.17 eV. DD-RSH-CAM wasn't run in that cell, and its energies at those charges are given the same changes. A still larger cell might move a level by up to as much again, either way. Any other charge takes the change of the nearest one that was repeated.", "As the Fermi level rises through the gap, the defect's charge goes from +2 to 0, then −2. (+2/0) lies 1.18 eV above the valence-band top and 0.61 eV below the conduction-band bottom. It takes more than one electron at once, but there the charge +1 lies 0.03 eV higher, so near that a negative U isn't shown. (0/−2) lies 1.68 eV above the valence-band top and 0.10 eV below the conduction-band bottom. It takes more than one electron at once (negative U), and there the charge −1 lies 0.21 eV higher.", "Counting from the valence-band top, the study from r²SCAN's energies, in HSE06's gap of 1.7 eV, has (+2/+1) at 1.10 eV; (+1/0) at 1.19 eV; (0/−2) at 1.57 eV. That puts (+2/+1) 0.55 eV, (+1/0) 0.46 eV and (0/−2) 0.08 eV below HSE06's conduction-band bottom.", "At a charge of +2, it has 4 Al at 2.64 to 2.72 Å, 1 Sb at 2.75 Å and 5 As at 2.78 to 3.06 Å. At a charge of 0, it has 2 As at 2.51 to 2.56 Å, 1 Sb at 2.54 Å and 4 Al at 2.68 to 2.96 Å, and one Al atom has moved 1.3 Å away from it. At a charge of −2, it has 4 Al at 2.38 to 2.46 Å and 1 As at 2.89 Å, and one As atom has moved 2.8 Å away from it, and two As have formed a bond of 2.51 Å.", "At a charge of +4 it can rearrange, but the best such structure that was found misses being stable by 0.12 eV where it comes nearest: it has 3 As at 2.37 to 2.45 Å and 1 Sb at 2.58 Å, and one Al atom has moved 3.0 Å away from it.", "The defect's own relaxation in DD-RSH-CAM gained 0.02 eV at +4, 0.01 eV at +3, 0.03 eV at +2, 0.03 eV at +1, 0.01 eV at 0, 0.01 eV at −1 and 0.02 eV at −2.", "The following capture's numbers are only for information, and aren't settled, since one of its two states isn't counted as stable. At a charge of 0 the defect can capture a hole from the valence-band top, which frees 1.15 eV. The atoms then move, by 8.6 amu^½ Å in mass-weighted distance, and give 0.46 eV to phonons, so the emission peaks at 0.69 eV. Of that relaxation, 0.02 eV is the correction for the cell's size, mostly for the ions' polarisation beyond it. The motion and its forces are only those within the cell. Any error in DD-RSH-CAM's gap passes into these energies. So this capture's relaxation probably includes a step from one well to another, which one pair of parabolas doesn't describe, and no phonon energy, Huang–Rhys factor, barrier or width is given. This capture is at the level (+1/0), 1.15 eV above the valence-band top and 0.63 eV below the conduction-band bottom. That isn't among the levels above, since the state at a charge of +1 misses being stable by 0.03 eV where it comes nearest. In that state, with one unpaired electron, it has 4 Al at 2.47 to 2.72 Å, 1 Sb at 2.72 Å and 3 As at 2.82 to 3.00 Å."]}, "run_times": ["HSE06 single point, with a search for lower states, in our DFT code, 2 runs (64 to 65 atoms): 121 to 217 s each on 8 vCPUs (AMD EPYC, Intel Xeon).", "HSE06 relaxation, with a search for lower states, in our DFT code, 9 runs (64 to 65 atoms): 130 to 820 s each on 8 vCPUs (AMD EPYC, Intel Xeon).", "HSE06 band edges of the host in our DFT code (16 atoms): 17 s on 16 vCPUs (AMD EPYC).", "HSE06 relaxation of the host's own cell in our DFT code (16 atoms): 30 s on 8 vCPUs (AMD EPYC).", "HSE06 band edges of the host in our DFT code (16 atoms): 30 s on 8 vCPUs (AMD EPYC).", "DD-RSH-CAM single point, with a search for lower states, in our DFT code, 2 runs (64 to 65 atoms): 166 to 497 s each on 8 vCPUs (AMD EPYC, Intel Xeon).", "DD-RSH-CAM relaxation, with a search for lower states, in our DFT code, 9 runs (64 to 65 atoms): 114 to 1,499 s each on 8 vCPUs (AMD EPYC, Intel Xeon).", "DD-RSH-CAM band edges of the host in our DFT code (16 atoms): 21 s on 16 vCPUs (AMD EPYC).", "DD-RSH-CAM relaxation of the host's own cell in our DFT code (16 atoms): 45 s on 8 vCPUs (AMD EPYC).", "HSE06 relaxation, with a search for lower states, in our DFT code (65 atoms): 14 s on one H100.", "DD-RSH-CAM relaxation, with a search for lower states, in our DFT code (65 atoms): 25 s on one H100.", "HSE06 single point of a reference in our DFT code (2 atoms): 7 s on 8 vCPUs (AMD EPYC).", "r²SCAN single point, with a search for lower states, in our DFT code, 5 runs (64 to 65 atoms): 60 to 98 s each on 8 vCPUs (AMD EPYC 9755, Intel Xeon).", "r²SCAN single point of a reference in our DFT code (2 atoms): 2 s on 8 vCPUs (AMD EPYC).", "G₀W₀ of the host in our DFT code (16 atoms): 87 s on 16 vCPUs (Intel Xeon).", "G₀W₀ of a doped supercell in our DFT code, 2 runs (65 atoms): 66 to 68 s each on 16 vCPUs (AMD EPYC)."]}